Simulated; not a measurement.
{"series": "Capture at the levels of Co_Hf in Hf₀.₅Zr₀.₅O₂ in hafnia's polar orthorhombic form, with Hf and Zr in alternate (001) planes", "what_changes": "the charge", "about": "These values are gathered from the members' own records, and the series may have further members that aren't given here. A pair of members is compared in the methods that have both. The methods disagree on it if two put it in opposite orders, each by more than any stated margin, and it's otherwise too close to tell if one is within that margin. Signs are counted likewise. A percentage is null where the mean size is within the margin. Agreement between methods doesn't show that they're right.", "quantities": [{"quantity": "the level above the valence band, in eV", "methods_and_checks": ["DFT, in supercells of 120 to 224 sites, with the screened hybrid HSE06, r²SCAN with 1/ε∞ of exact exchange (DD-r²SCAN), the middle-range hybrid HISS and plain r²SCAN. Each has its own band edges and its own curves, along the line between the two charges' minima. A small v is a vacancy. HSE06's levels passed their lab check, missing 55 measured ones, mostly in Si, Ge and GaN, by 0.13 eV on average (10% of the gap), while HISS's and r²SCAN's failed it. HSE06's differences within a host missed by 0.14 eV, nearly their own mean size, its only three in oxides were about 0.4 eV too shallow, and no gate oxide or silicon nitride was checked."], "members": [{"member": "(0/-1)", "note": "Its own record has further notes. The search for starts, in HSE06 or r²SCAN, met a state well under its own lowest Co_Hf(0), at this charge or another, in which the host had rearranged further or another defect had formed. That state wasn't taken as a start.", "HSE06": 0.97, "DD-r²SCAN": 1.41, "HISS": 1.54, "r²SCAN": 0.58}, {"member": "(-1/-2)", "note": "Its own record has further notes.", "HSE06": 1.98, "DD-r²SCAN": 2.31, "HISS": 2.23, "r²SCAN": 1.61}, {"member": "(-2/-3)", "note": "Its own record has further notes.", "HSE06": 5.48, "DD-r²SCAN": 6.01, "HISS": 6.28, "r²SCAN": 4.25}], "agreement": {"margin": 0.03, "all methods": {"on_each_member's_sign": {"disagree": 0}, "on_each_pair's_order": {"disagree": 0}}, "DD-r²SCAN against HSE06": {"on_each_member's_sign": {"disagree": 0}, "on_each_pair's_order": {"disagree": 0}, "mean_difference": 0.433, "mean_absolute_difference_as_percent_of_the_mean_size": 15.4, "mean_absolute_difference_in_changes_between_members_as_percent_of_their_mean_size": 4.4}, "HISS against HSE06": {"on_each_member's_sign": {"disagree": 0}, "on_each_pair's_order": {"disagree": 0}, "mean_difference": 0.54, "mean_absolute_difference_as_percent_of_the_mean_size": 19.2, "mean_absolute_difference_in_changes_between_members_as_percent_of_their_mean_size": 12.2}, "r²SCAN against HSE06": {"on_each_member's_sign": {"disagree": 0}, "on_each_pair's_order": {"disagree": 0}, "mean_difference": -0.663, "mean_absolute_difference_as_percent_of_the_mean_size": 23.6, "mean_absolute_difference_in_changes_between_members_as_percent_of_their_mean_size": 19.1}}}, {"quantity": "the mean of the two charges' relaxation energies, in eV", "methods_and_checks": ["DFT, in supercells of 120 to 224 sites, with the screened hybrid HSE06, r²SCAN with 1/ε∞ of exact exchange (DD-r²SCAN), the middle-range hybrid HISS and plain r²SCAN. Each has its own band edges and its own curves, along the line between the two charges' minima. A small v is a vacancy. These missed their lab check: 20 in HSE06, mostly in GaN, were too large by 0.17 eV on average (53% of their mean), as an offset and not a factor, though changes within a host were good to 28%."], "members": [{"member": "(0/-1)", "note": "Its own record has further notes.", "HSE06": 1.11, "DD-r²SCAN": 1.19, "HISS": 1.36, "r²SCAN": 0.67}, {"member": "(-1/-2)", "note": "Its own record has further notes.", "HSE06": 1.08, "DD-r²SCAN": 1.12, "HISS": 1.17, "r²SCAN": 0.93}, {"member": "(-2/-3)", "note": "Its own record has further notes. HSE06's and DD-r²SCAN's rest on an extended curve. In r²SCAN the relaxation energy of Co_Hf(-3) is from a calculated point that the curves leave out, where the carrier has partly spread.", "HSE06": 1.16, "DD-r²SCAN": 1.16, "HISS": 1.16, "r²SCAN": 1.01}], "agreement": {"margin": 0.03, "all methods": {"on_each_member's_sign": {"disagree": 0}, "on_each_pair's_order": {"agree": 0}}, "DD-r²SCAN against HSE06": {"on_each_member's_sign": {"disagree": 0}, "on_each_pair's_order": {"disagree": 0}, "mean_difference": 0.04, "mean_absolute_difference_as_percent_of_the_mean_size": 3.6, "mean_absolute_difference_in_changes_between_members_as_percent_of_their_mean_size": 100.0}, "HISS against HSE06": {"on_each_member's_sign": {"disagree": 0}, "on_each_pair's_order": {"agree": 0}, "mean_difference": 0.113, "mean_absolute_difference_as_percent_of_the_mean_size": 10.1, "mean_absolute_difference_in_changes_between_members_as_percent_of_their_mean_size": 312.5}, "r²SCAN against HSE06": {"on_each_member's_sign": {"disagree": 0}, "on_each_pair's_order": {"disagree": 0}, "mean_difference": -0.247, "mean_absolute_difference_as_percent_of_the_mean_size": 22.1, "mean_absolute_difference_in_changes_between_members_as_percent_of_their_mean_size": 362.5}}}, {"quantity": "the classical barrier to capturing an electron, in eV, where the level is in the gap and the curves give one under 2.5", "methods_and_checks": ["DFT, in supercells of 120 to 224 sites, with the screened hybrid HSE06, r²SCAN with 1/ε∞ of exact exchange (DD-r²SCAN), the middle-range hybrid HISS and plain r²SCAN. Each has its own band edges and its own curves, along the line between the two charges' minima. A small v is a vacancy. These missed their lab check: half of 16 in HSE06 were 0.12 to 2.3 eV where the measured activation energy is under 0.09, so a high one doesn't show that the real capture is slow."], "members": [{"member": "(0/-1)", "note": "Its own record has further notes. HSE06's is over 2.5. HISS's rests on an extended curve."}, {"member": "(-1/-2)", "note": "Its own record has further notes. HSE06's, DD-r²SCAN's, HISS's and r²SCAN's rest on an extended curve."}, {"member": "(-2/-3)", "note": "Its own record has further notes. r²SCAN's rests on an extended curve."}]}, {"quantity": "the classical barrier to capturing a hole, in eV, where the level is in the gap and the curves give one under 2.5", "methods_and_checks": ["DFT, in supercells of 120 to 224 sites, with the screened hybrid HSE06, r²SCAN with 1/ε∞ of exact exchange (DD-r²SCAN), the middle-range hybrid HISS and plain r²SCAN. Each has its own band edges and its own curves, along the line between the two charges' minima. A small v is a vacancy. These missed their lab check: half of 16 in HSE06 were 0.12 to 2.3 eV where the measured activation energy is under 0.09, so a high one doesn't show that the real capture is slow."], "members": [{"member": "(0/-1)", "note": "Its own record has further notes. DD-r²SCAN's and HISS's rest on an extended curve.", "HSE06": 0.0, "DD-r²SCAN": 0.03, "HISS": 0.01, "r²SCAN": 0.0}, {"member": "(-1/-2)", "note": "Its own record has further notes. DD-r²SCAN's, HISS's and r²SCAN's rest on an extended curve."}, {"member": "(-2/-3)", "note": "Its own record has further notes. HSE06's is over 2.5."}]}]}